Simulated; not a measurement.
{"formula": "V2PtN", "space_group": "R-3m", "property": "Bader charges", "method": {"name": "r²SCAN, with Bader's analysis of the density", "program": "our DFT code", "known_error": "In our tests on over 100 crystals, our DFT code's and VASP's mean charges of an element differed by 0.01 e in the median, and by about 0.3 e at most, in perchlorates, where our DFT code's match a calculation with all the electrons."}, "notes": ["A Bader charge is not an oxidation state: in a salt it's usually smaller, and in an alloy it also counts how the atoms share the space.", "Our own script averages the atoms' charges, and gives any maximum of the density on a bond between two like atoms of a non-metal or metalloid to those atoms.", "Electrons between the atoms, as in an electride, count as an atom's unless the density has a maximum there.", "The values leave out spin–orbit coupling."], "caution": "The crystal's structure or ground state is in some doubt; see the notes after the results.", "values": {"mean_charges_e": {"V": 1.38, "Pt": -1.02, "N": -1.75}, "mean_basin_volumes_Å3": {"V": 8.7, "Pt": 19.8, "N": 9.4}}, "structure": {"cell": {"a": 2.88, "c": 19.468}, "sites": [["V", "6c", 0, 0, 0.2216], ["Pt", "3a", 0, 0, 0], ["N", "3b", 0, 0, 0.5]], "relaxed_in": "r²SCAN", "starting_structure": "a calculated one from the Alexandria database"}, "ground_state": {"method": "r²SCAN", "program": "our DFT code", "energy_above_hull_meV_per_atom": 90, "magnetic_order": "antiferromagnetic"}, "notes_on_the_results": {"notes": ["The remaining notes are on the crystal's structure and ground state.", "DFT often gives a metal weak moments that the real one lacks, so this one's may not be real."]}, "run_times": {"this_property": ["Our DFT code, r²SCAN single point with Bader charges (8 atoms, 2,888 k-points, spin-polarised): 71 s on 16 vCPUs (AMD EPYC)."]}}